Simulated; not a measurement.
{"formula": "Ti3SnC", "space_group": "Cmcm", "property": "electric field gradients and quadrupole couplings", "method": {"name": "r²SCAN", "program": "dft", "known_error": "In our tests on 74 crystals, 83 quadrupole couplings of various elements lay typically 10% from the measured ones, and within 25% four times in five, though small ones can be far off."}, "notes": ["The gradients are for atoms at rest. Vzz is the tensor's principal value of largest size. A coupling is the size of eQVzz/h, for the isotope's tabulated quadrupole moment Q (Stone, IAEA, INDC(NDS)-0833, 2021). A site's number counts its element's sites in the structure's order.", "Spin–orbit coupling is left out, which can move the gradients at and beside Sn. In our tests it moved some heavy elements' by next to nothing, and Bi's in Bi₂Se₃ by over half."], "caution": "Some of these results are doubtful; see the notes after them.", "structure": {"cell": {"a": 3.175, "b": 11.408, "c": 8.516}, "sites": [["Ti", "4c", 0, 0.0304, 0.25], ["Ti", "8f", 0, 0.3823, 0.0391], ["Sn", "4c", 0, 0.7448, 0.25], ["C", "4a", 0, 0, 0]], "relaxed_in": "r²SCAN", "starting_structure": "a calculated one from the Alexandria database"}, "values": {"sites": {"Ti1": {"Vzz_1e21_V_per_m2": 8.63, "asymmetry": 0.86, "Vzz_axis": "along b", "isotope": "49Ti", "quadrupole_coupling_size_MHz": 51.6, "highest_NQR_line_MHz": 10.2}, "Ti2": {"Vzz_1e21_V_per_m2": 4.17, "asymmetry": 0.32, "Vzz_axis": "at 87° to its shortest bond (to C)", "isotope": "49Ti", "quadrupole_coupling_size_MHz": 24.9, "highest_NQR_line_MHz": 5.28}, "Sn": {"Vzz_1e21_V_per_m2": 20.4, "asymmetry": 0.44}, "C": {"Vzz_1e21_V_per_m2": 0.35, "asymmetry": 0.12}}}, "ground_state": {"method": "r²SCAN", "program": "dft", "energy_above_hull_meV_per_atom": 0, "magnetic_order": "none"}, "notes_on_the_results": {"notes": ["At Sn and C, a coarser mesh of k-points may change the gradient by up to a quarter, or by 0.04 × 10²¹ V/m² where it is small.", "Where the asymmetry is near 1, Vzz's sign and axis say little."]}, "run_times": {"this_property": ["r²SCAN single point with electric field gradients, 2 runs (10 atoms): 12 s (1,176 k-points) and 18 s (2,880 k-points) on 16 vCPUs (AMD EPYC)."]}}